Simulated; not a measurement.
{"material": "TiB on Si(111)", "family": "metallic compounds on silicon and germanium", "design": {"semiconductor": "Si", "face": "(111)", "contact": "TiB"}, "name": "TiB on Si(111)", "semiconductor": "Si", "semiconductor_face": "(111)", "contact": "TiB", "contact_structure": "relaxed from COD 9008946", "contact_space_group": "Pnma", "spin": "none, so any magnetic order is left out", "terminating_element": null, "segregated_element": null, "method": "Periodic cells of alternating semiconductor and contact, each with two interfaces and its own orientation of the contact, which takes the strain. The learned potential PET-MAD chose each cell's endings and arrangement. Our DFT code then relaxed all but the semiconductor's middle in r²SCAN (PAW, 480 eV). A barrier joins r²SCAN's Fermi level to the bulk's HSE06 band edges through the electrostatic potential in that middle, with spin–orbit coupling in the valence edge. It and the interface energy are means of the cell's two interfaces. The interface energy is against the bulk semiconductor and the strained contact, whose strain energy is the learned potential's, at the chemical potentials given, which are in the middle of any range that is left free, and against the pure element for any added atoms. That with no reservoir has each cell at the potentials that favour it least, of those that the two crystals allow. A relaxation has settled once its forces are under 0.12 eV/Å and the next step promises under 0.03 eV, or once they are under 0.35 eV/Å and two steps have gained under 0.03 eV.", "check_against_measurements": {"summary": "This method failed its comparison with measurements on such contacts. Against published barriers of 12 compound contacts on Si and Ge, half of them sputtered nitrides and most with one reading, it was 0.30 eV off (root mean square). The difference between two contacts was 0.36 eV off, which is worse than the 0.26 eV of predicting none, and had the right sign in only 7 of 18 pairs that differ by 0.2 eV or more. Three of the nitrides, including the worst miss, had an amorphous layer at the interface, which the calculation lacks, but it fails without them too. SiGe and interface energies are unchecked. So these values are this method's, and aren't known to be a real contact's.", "properties": {}}, "notes": ["every interface is clean and at 0 K; the search lets the outer 3 to 4 Å of each crystal mix, which for a reactive metal can take up most or all of the contact, as that may be only 11 Å thick", "the search is short and can miss the lowest arrangement, and the barriers have no image lowering or band bending", "the k-mesh is shifted to leave out the zone's centre, so states at a band's very edge aren't sampled; a negative barrier means that the Fermi level lies in the band, and its size is rough", "VASP supplied the band edges' small steps from the k-mesh to the true extrema, and the spin–orbit shift"], "caution": "Some of these results are doubtful; see the notes after them.", "electron_barrier_eV": 0.38, "hole_barrier_eV": 0.73, "hse06_band_gap_eV": 1.12, "interface_energy_J_per_m2": 1.11, "interface_energy_with_no_reservoir_J_per_m2": 2.24, "values_are": "means over the cells", "cells_without_a_result": 0, "barrier_standard_error_eV": 0.1, "barrier_standard_error_is": "from the 0.14 eV by which such a contact's cells usually scatter", "chemical_potentials_against_the_elements_eV": {"Si": 0.0, "Ti": -0.9, "B": -0.9}, "cells": [{"contact_face": "(100)", "contact_strains_percent": [5.9, -0.4], "area_angstrom2": 102.5, "formula": "B70Si125Ti86", "electron_barrier_eV": 0.44, "hole_barrier_eV": 0.68, "interface_energy_J_per_m2": 1.12, "rough_electron_barriers_at_the_semiconductors_upper_and_lower_faces_from_the_field_in_its_middle_eV": [0.32, 0.55], "depth_of_the_deepest_atom_whose_bonding_differs_from_the_bulks_angstrom": 4.0, "k_mesh": [4, 4, 1], "largest_force_eV_per_angstrom": 0.085, "relaxation_settled": true, "thickest_mixed_layer_angstrom": 1.5, "contact_atoms": 156, "contact_atoms_over_3.6_angstrom_from_the_semiconductors": 113, "structure_from_the_learned_potential": {"lattice_angstrom": [[-1.923, 9.993, 0.0], [-9.616, -3.331, 0.0], [-3.792, -5.904, 40.955]], "species": ["Ti", "Ti", "Ti", "Ti", "Ti", "Ti", "Ti", "B", "B", "B", "B", "B", "B", "B", "B", "B", "B", "B", "B", "B", "B", "Ti", "Ti", "Ti", "Ti", "Ti", "Ti", "Ti", "Ti", "Ti", "Ti", "Ti", "Ti", "Ti", "Ti", "Si", "Si", "Si", "Si", "Si", "Si", "Si", "Si", "Si", "Si", "Si", "Si", "Si", "Si", "Ti", "Si", "Si", "Si", "Si", "Si", "Si", "Si", "Si", "Si", "Si", "Si", "Si", "Si", "Si", "Si", "Si", "Si", "Si", "Si", "Si", "Si", "Si", "Si", "Si", "Si", "Si", "Si", "Si", "Si", "Si", "Si", "Si", "Si", "Si", "Si", "Si", "Si", "Si", "Si", "Si", "Si", "Si", "Si", "Si", "Si", "Si", "Si", "Si", "Si", "Si", "Si", "Si", "Si", "Si", "Si", "Si", "Si", "Si", "Si", "Si", "Si", "Si", "Si", "Si", "Si", "Si", "Si", "Si", "Si", "Si", "Si", "Si", "Si", "Si", "Si", "Si", "Si", "Si", "Si", "Si", "Si", "Si", "Si", "Si", "Si", "Si", "Si", "Si", "Si", "Si", "Si", "Si", "Si", "Si", "Si", "Si", "Ti", "Si", "Si", "Si", "Si", "Si", "Si", "Si", "Si", "Si", "Si", "Si", "Si", "Si", "Si", "Si", "Ti", "Ti", "Ti", "Ti", "Ti", "Ti", "Ti", "Ti", "Ti", "Ti", "Ti", "Ti", "Ti", "Ti", "B", "B", "B", "B", "B", "B", "B", "B", "B", "B", "B", "B", "B", "B", "Ti", "Ti", "Ti", "Ti", "Ti", "Ti", "Ti", "Ti", "Ti", "Ti", "Ti", "Ti", "Ti", "Ti", "B", "B", "B", "B", "B", "B", "B", "B", "B", "B", "B", "B", "B", "B", "Ti", "Ti", "Ti", "Ti", "Ti", "Ti", "Ti", "Ti", "Ti", "Ti", "Ti", "Ti", "Ti", "Ti", "B", "B", "B", "B", "B", "B", "B", "B", "B", "B", "B", "B", "B", "B", "Ti", "Ti", "Ti", "Ti", "Ti", "Ti", "Ti", "Ti", "Ti", "Ti", "Ti", "Ti", "Ti", "Ti", "B", "B", "B", "B", "B", "B", "B", "B", "B", "B", "B", "B", "B", "B", "Ti", "Ti", "Ti", "Ti", "Ti", "Ti", "Ti"], "cartesian_positions_angstrom": [[-6.808, 1.111, -15.542], [-10.636, 5.866, -15.506], [-8.711, 3.512, -15.506], [-2.924, 3.987, -15.491], [-1.02, 1.608, -15.493], [-4.858, -1.275, -15.49], [-4.879, 6.379, -15.466], [-10.523, 2.15, -14.644], [-8.596, -0.215, -14.641], [-4.678, 2.678, -14.604], [-2.772, 0.262, -14.582], [-8.569, 7.393, -14.591], [-2.814, 7.892, -14.581], [-6.641, 5.03, -14.568], [-8.832, 1.506, -14.303], [-10.758, 3.895, -14.251], [-6.905, -0.86, -14.252], [-3.023, 2.008, -14.219], [-4.956, 4.396, -14.198], [-3.035, 9.608, -14.186], [-6.899, 6.757, -14.179], [-4.849, 0.648, -13.581], [-8.718, -2.228, -13.574], [-6.733, 2.97, -13.512], [-2.98, 5.895, -13.501], [-8.684, 5.396, -13.373], [-1.012, 3.528, -13.326], [-4.865, 8.277, -13.252], [-9.622, 2.781, -12.612], [-7.775, 0.426, -12.552], [-3.865, 3.268, -12.462], [-1.919, 0.932, -12.467], [-5.856, -1.918, -12.442], [-1.951, 8.412, -12.416], [-5.857, 5.626, -12.382], [-5.758, 1.588, -11.4], [-9.872, 6.739, -11.39], [-4.009, -0.178, -11.365], [-7.634, 3.858, -11.372], [-9.45, -1.187, -11.362], [-2.136, 5.16, -11.329], [-3.851, 6.93, -11.135], [-9.558, 1.072, -10.757], [-7.776, 6.15, -10.638], [-2.056, 2.906, -10.593], [-9.784, 4.27, -10.544], [-5.463, 3.73, -10.484], [-0.474, 0.052, -10.415], [-6.45, -0.419, -10.372], [-6.005, 7.815, -9.961], [-3.841, 6.675, -8.498], [-3.849, -0.042, -8.381], [-9.566, 1.118, -7.624], [-9.652, 3.448, -8.277], [-1.929, 3.262, -8.245], [-7.551, -0.042, -8.279], [-7.685, 6.624, -8.238], [-5.732, 3.354, -8.187], [-0.047, 0.018, -8.132], [-3.813, 4.493, -7.492], [-1.994, 7.775, -7.46], [-5.693, 1.102, -7.453], [-7.678, -2.232, -7.452], [-5.717, 7.748, -7.432], [-7.682, 4.429, -7.431], [-1.984, 1.07, -7.421], [-7.693, -2.221, -5.104], [-9.616, 1.11, -5.104], [-5.77, 7.773, -5.104], [-5.77, 1.11, -5.104], [-7.693, 4.442, -5.104], [-1.923, 7.773, -5.104], [-1.923, 1.11, -5.104], [-3.846, 4.442, -5.104], [-5.77, -1.11, -4.318], [-7.693, 2.221, -4.318], [-3.846, 8.883, -4.318], [-3.846, 2.221, -4.318], [-5.77, 5.552, -4.318], [-9.616, 5.552, -4.318], [-9.616, -1.11, -4.318], [-1.923, 5.552, -4.318], [-5.77, -1.11, -1.963], [-7.693, 2.221, -1.963], [-3.846, 8.883, -1.963], [-3.846, 2.221, -1.963], [-5.77, 5.552, -1.963], [-9.616, 5.552, -1.963], [-9.616, -1.11, -1.963], [-1.923, 5.552, -1.963], [-3.846, 0.0, -1.178], [-5.77, 3.331, -1.178], [-1.923, 9.993, -1.178], [-1.923, 3.331, -1.178], [-3.846, 6.662, -1.178], [-7.693, 6.662, -1.178], [-7.693, 0.0, -1.178], [-9.616, 3.331, -1.178], [-3.846, 0.0, 1.178], [-5.77, 3.331, 1.178], [-1.923, 9.993, 1.178], [-1.923, 3.331, 1.178], [-3.846, 6.662, 1.178], [-7.693, 6.662, 1.178], [-7.693, 0.0, 1.178], [-9.616, 3.331, 1.178], [-1.923, 1.11, 1.963], [-3.846, 4.442, 1.963], [-7.693, -2.221, 1.963], [-9.616, 1.11, 1.963], [-1.923, 7.773, 1.963], [-5.77, 7.773, 1.963], [-5.77, 1.11, 1.963], [-7.693, 4.442, 1.963], [-1.923, 1.11, 4.318], [-3.846, 4.442, 4.318], [-7.693, -2.221, 4.318], [-9.616, 1.11, 4.318], [-1.923, 7.773, 4.318], [-5.77, 7.773, 4.318], [-5.77, 1.11, 4.318], [-7.693, 4.442, 4.318], [-9.616, -1.11, 5.104], [-1.923, 5.552, 5.104], [-5.77, -1.11, 5.104], [-7.693, 2.221, 5.104], [-9.616, 5.552, 5.104], [-3.846, 8.883, 5.104], [-3.846, 2.221, 5.104], [-5.77, 5.552, 5.104], [-7.73, 2.265, 7.424], [-3.821, 8.883, 7.443], [-3.853, 2.182, 7.442], [-1.918, 5.572, 7.462], [-9.556, -1.078, 7.45], [-9.566, 5.616, 7.48], [-5.809, -1.141, 7.484], [-5.855, 5.519, 7.519], [-3.862, -0.057, 8.154], [-1.903, 3.279, 8.199], [-11.507, 6.679, 8.197], [-3.937, 6.665, 8.222], [-7.673, 0.108, 8.252], [-5.774, 3.246, 8.253], [-9.614, 3.413, 8.301], [-7.696, 6.702, 8.517], [-2.051, 5.504, 10.006], [-1.427, 2.829, 10.418], [-4.56, 6.713, 10.455], [-4.032, -0.317, 10.454], [-11.276, 6.535, 10.508], [-7.533, 0.736, 10.539], [-5.812, 2.67, 10.568], [-9.587, 3.706, 10.678], [-3.822, 4.121, 10.851], [-7.683, 6.988, 11.098], [-9.645, 1.416, 11.321], [-6.056, 4.943, 11.336], [-3.508, 1.814, 11.377], [-2.219, 7.635, 11.368], [-7.612, -1.435, 11.372], [-1.897, -0.301, 11.472], [-7.678, 3.066, 12.405], [-5.688, 0.594, 12.416], [-9.667, 5.599, 12.465], [-5.677, 8.178, 12.504], [-9.759, -2.052, 12.569], [-1.98, 3.596, 12.658], [-3.81, 5.917, 12.663], [-4.833, 3.293, 13.265], [-10.59, 2.894, 13.312], [-8.572, 0.412, 13.404], [-6.791, 5.744, 13.522], [-6.661, -1.939, 13.576], [-2.881, 8.601, 13.628], [-2.844, 0.926, 13.637], [-6.614, 1.939, 14.179], [-8.568, 4.337, 14.2], [-4.673, -0.448, 14.248], [-10.489, 6.745, 14.285], [-0.817, 2.498, 14.335], [-4.662, 7.2, 14.341], [-2.694, 4.881, 14.349], [-6.872, 3.681, 14.561], [-4.947, 1.304, 14.586], [-8.827, 6.06, 14.624], [-8.766, -1.515, 14.674], [-1.024, 4.236, 14.682], [-4.949, 8.904, 14.682], [-2.972, 6.581, 14.713], [-8.638, 2.355, 15.485], [-6.711, -0.007, 15.525], [-10.556, 4.737, 15.537], [-4.789, 5.203, 15.541], [-2.864, 2.87, 15.562], [-6.701, 7.596, 15.572], [-0.923, 0.496, 15.599], [-3.817, 7.844, 16.464], [-3.83, 0.238, 16.421], [-7.668, -2.625, 16.433], [-5.753, 2.606, 16.362], [-9.577, -0.226, 16.444], [-7.673, 4.972, 16.385], [-1.886, 5.471, 16.456], [-5.898, 6.305, 17.324], [-5.888, -1.294, 17.32], [-2.034, 9.179, 17.335], [-7.794, 1.101, 17.3], [-2.052, 1.564, 17.341], [-9.715, 3.475, 17.301], [-3.979, 3.934, 17.315], [-1.792, -0.164, 17.679], [-3.726, 2.209, 17.661], [-7.549, -0.634, 17.661], [-5.652, 4.576, 17.654], [-9.456, 1.756, 17.658], [-7.569, 6.958, 17.666], [-1.772, 7.457, 17.673], [-5.783, 8.301, 18.553], [-5.773, 0.697, 18.542], [-9.623, -2.16, 18.559], [-7.689, 3.077, 18.539], [-1.939, 3.545, 18.559], [-9.614, 5.453, 18.55], [-3.865, 5.917, 18.559], [-2.893, 8.542, 19.444], [-2.899, 0.93, 19.445], [-6.737, -1.925, 19.438], [-4.819, 3.308, 19.438], [-8.656, 0.459, 19.434], [-6.74, 5.684, 19.44], [-10.578, 2.833, 19.435], [-4.673, 7.209, 20.327], [-4.678, -0.406, 20.322], [-10.437, 6.738, 20.325], [-6.601, 1.973, 20.319], [-0.818, 2.459, 20.327], [-8.52, 4.352, 20.32], [-2.745, 4.833, 20.327], [-4.931, 8.935, 20.674], [-4.932, 1.321, 20.673], [-8.765, -1.525, 20.677], [-6.852, 3.699, 20.675], [-1.072, 4.184, 20.677], [-8.77, 6.083, 20.677], [-3.0, 6.558, 20.676], [-6.707, 7.605, 21.566], [-6.708, -0.007, 21.566], [-0.929, 0.472, 21.561], [-8.63, 2.368, 21.568], [-2.855, 2.849, 21.564], [-10.546, 4.75, 21.562], [-4.78, 5.225, 21.565], [-3.813, 7.847, 22.443], [-3.816, 0.235, 22.44], [-7.67, -2.625, 22.449], [-5.744, 2.609, 22.446], [-9.59, -0.245, 22.454], [-7.669, 4.984, 22.447], [-1.892, 5.464, 22.45], [-5.892, 6.312, 23.331], [-5.895, -1.294, 23.331], [-2.023, 9.186, 23.33], [-7.812, 1.086, 23.344], [-2.03, 1.57, 23.336], [-9.724, 3.468, 23.34], [-3.96, 3.94, 23.335], [-1.778, -0.158, 23.665], [-3.704, 2.216, 23.679], [-7.563, -0.641, 23.69], [-5.639, 4.585, 23.679], [-9.478, 1.737, 23.697], [-7.563, 6.968, 23.686], [-1.772, 7.451, 23.673], [-5.784, 8.303, 24.547], [-5.79, 0.698, 24.568], [-9.624, -2.155, 24.588], [-7.698, 3.07, 24.592], [-1.923, 3.543, 24.596], [-9.605, 5.448, 24.578], [-3.858, 5.912, 24.562]]}, "structure_relaxed_in_r2scan": {"lattice_angstrom": [[-1.923, 9.993, 0.0], [-9.616, -3.331, 0.0], [-3.777, -5.904, 40.994]], "species": ["Ti", "Ti", "Ti", "Ti", "Ti", "Ti", "Ti", "B", "B", "B", "B", "B", "B", "B", "B", "B", "B", "B", "B", "B", "B", "Ti", "Ti", "Ti", "Ti", "Ti", "Ti", "Ti", "Ti", "Ti", "Ti", "Ti", "Ti", "Ti", "Ti", "Si", "Si", "Si", "Si", "Si", "Si", "Si", "Si", "Si", "Si", "Si", "Si", "Si", "Si", "Ti", "Si", "Si", "Si", "Si", "Si", "Si", "Si", "Si", "Si", "Si", "Si", "Si", "Si", "Si", "Si", "Si", "Si", "Si", "Si", "Si", "Si", "Si", "Si", "Si", "Si", "Si", "Si", "Si", "Si", "Si", "Si", "Si", "Si", "Si", "Si", "Si", "Si", "Si", "Si", "Si", "Si", "Si", "Si", "Si", "Si", "Si", "Si", "Si", "Si", "Si", "Si", "Si", "Si", "Si", "Si", "Si", "Si", "Si", "Si", "Si", "Si", "Si", "Si", "Si", "Si", "Si", "Si", "Si", "Si", "Si", "Si", "Si", "Si", "Si", "Si", "Si", "Si", "Si", "Si", "Si", "Si", "Si", "Si", "Si", "Si", "Si", "Si", "Si", "Si", "Si", "Si", "Si", "Si", "Si", "Si", "Si", "Ti", "Si", "Si", "Si", "Si", "Si", "Si", "Si", "Si", "Si", "Si", "Si", "Si", "Si", "Si", "Si", "Ti", "Ti", "Ti", "Ti", "Ti", "Ti", "Ti", "Ti", "Ti", "Ti", "Ti", "Ti", "Ti", "Ti", "B", "B", "B", "B", "B", "B", "B", "B", "B", "B", "B", "B", "B", "B", "Ti", "Ti", "Ti", "Ti", "Ti", "Ti", "Ti", "Ti", "Ti", "Ti", "Ti", "Ti", "Ti", "Ti", "B", "B", "B", "B", "B", "B", "B", "B", "B", "B", "B", "B", "B", "B", "Ti", "Ti", "Ti", "Ti", "Ti", "Ti", "Ti", "Ti", "Ti", "Ti", "Ti", "Ti", "Ti", "Ti", "B", "B", "B", "B", "B", "B", "B", "B", "B", "B", "B", "B", "B", "B", "Ti", "Ti", "Ti", "Ti", "Ti", "Ti", "Ti", "Ti", "Ti", "Ti", "Ti", "Ti", "Ti", "Ti", "B", "B", "B", "B", "B", "B", "B", "B", "B", "B", "B", "B", "B", "B", "Ti", "Ti", "Ti", "Ti", "Ti", "Ti", "Ti"], "cartesian_positions_angstrom": [[-6.835, 1.112, -15.568], [-10.64, 5.871, -15.53], [-8.722, 3.506, -15.53], [-2.942, 3.993, -15.522], [-1.031, 1.598, -15.528], [-4.885, -1.274, -15.526], [-4.884, 6.372, -15.502], [-10.531, 2.152, -14.657], [-8.612, -0.214, -14.655], [-4.682, 2.687, -14.638], [-2.785, 0.267, -14.614], [-8.581, 7.396, -14.611], [-2.814, 7.9, -14.612], [-6.642, 5.037, -14.594], [-8.852, 1.505, -14.305], [-10.77, 3.891, -14.266], [-6.922, -0.858, -14.263], [-3.044, 1.999, -14.246], [-4.974, 4.392, -14.231], [-3.06, 9.606, -14.215], [-6.912, 6.758, -14.202], [-4.89, 0.647, -13.614], [-8.753, -2.226, -13.576], [-6.753, 2.959, -13.559], [-2.993, 5.9, -13.528], [-8.703, 5.385, -13.387], [-1.046, 3.5, -13.346], [-4.864, 8.263, -13.286], [-9.662, 2.777, -12.605], [-7.797, 0.426, -12.542], [-3.899, 3.247, -12.483], [-1.95, 0.909, -12.473], [-5.882, -1.919, -12.468], [-1.946, 8.455, -12.458], [-5.872, 5.618, -12.417], [-5.791, 1.604, -11.405], [-9.845, 6.787, -11.384], [-4.087, -0.186, -11.411], [-7.637, 3.818, -11.388], [-9.507, -1.195, -11.363], [-2.186, 5.092, -11.372], [-3.833, 6.899, -11.173], [-9.604, 1.054, -10.736], [-7.746, 6.159, -10.64], [-2.137, 2.868, -10.585], [-9.757, 4.359, -10.537], [-5.469, 3.757, -10.485], [-0.449, 0.017, -10.422], [-6.434, -0.408, -10.371], [-5.92, 7.846, -9.98], [-3.815, 6.656, -8.479], [-3.831, -0.062, -8.336], [-9.572, 1.124, -7.63], [-9.638, 3.461, -8.285], [-1.932, 3.251, -8.251], [-7.562, -0.043, -8.285], [-7.648, 6.646, -8.233], [-5.727, 3.34, -8.193], [-0.027, 0.016, -8.136], [-3.812, 4.48, -7.481], [-1.979, 7.769, -7.452], [-5.695, 1.083, -7.448], [-7.664, -2.232, -7.448], [-5.669, 7.736, -7.409], [-7.667, 4.441, -7.435], [-1.966, 1.064, -7.415], [-7.693, -2.221, -5.104], [-9.616, 1.11, -5.104], [-5.77, 7.773, -5.104], [-5.77, 1.11, -5.104], [-7.693, 4.442, -5.104], [-1.923, 7.773, -5.104], [-1.923, 1.11, -5.104], [-3.846, 4.442, -5.104], [-5.77, -1.11, -4.318], [-7.693, 2.221, -4.318], [-3.846, 8.883, -4.318], [-3.846, 2.221, -4.318], [-5.77, 5.552, -4.318], [-9.616, 5.552, -4.318], [-9.616, -1.11, -4.318], [-1.923, 5.552, -4.318], [-5.77, -1.11, -1.963], [-7.693, 2.221, -1.963], [-3.846, 8.883, -1.963], [-3.846, 2.221, -1.963], [-5.77, 5.552, -1.963], [-9.616, 5.552, -1.963], [-9.616, -1.11, -1.963], [-1.923, 5.552, -1.963], [-3.846, 0.0, -1.178], [-5.77, 3.331, -1.178], [-1.923, 9.993, -1.178], [-1.923, 3.331, -1.178], [-3.846, 6.662, -1.178], [-7.693, 6.662, -1.178], [-7.693, 0.0, -1.178], [-9.616, 3.331, -1.178], [-3.846, 0.0, 1.178], [-5.77, 3.331, 1.178], [-1.923, 9.993, 1.178], [-1.923, 3.331, 1.178], [-3.846, 6.662, 1.178], [-7.693, 6.662, 1.178], [-7.693, 0.0, 1.178], [-9.616, 3.331, 1.178], [-1.923, 1.11, 1.963], [-3.846, 4.442, 1.963], [-7.693, -2.221, 1.963], [-9.616, 1.11, 1.963], [-1.923, 7.773, 1.963], [-5.77, 7.773, 1.963], [-5.77, 1.11, 1.963], [-7.693, 4.442, 1.963], [-1.923, 1.11, 4.318], [-3.846, 4.442, 4.318], [-7.693, -2.221, 4.318], [-9.616, 1.11, 4.318], [-1.923, 7.773, 4.318], [-5.77, 7.773, 4.318], [-5.77, 1.11, 4.318], [-7.693, 4.442, 4.318], [-9.616, -1.11, 5.104], [-1.923, 5.552, 5.104], [-5.77, -1.11, 5.104], [-7.693, 2.221, 5.104], [-9.616, 5.552, 5.104], [-3.846, 8.883, 5.104], [-3.846, 2.221, 5.104], [-5.77, 5.552, 5.104], [-7.727, 2.273, 7.416], [-3.828, 8.885, 7.442], [-3.859, 2.196, 7.438], [-1.893, 5.602, 7.433], [-9.565, -1.076, 7.454], [-9.57, 5.613, 7.478], [-5.803, -1.138, 7.491], [-5.86, 5.524, 7.53], [-3.857, -0.036, 8.166], [-1.914, 3.299, 8.172], [-11.509, 6.672, 8.202], [-3.922, 6.661, 8.194], [-7.673, 0.117, 8.255], [-5.777, 3.249, 8.269], [-9.602, 3.419, 8.301], [-7.714, 6.703, 8.55], [-2.018, 5.501, 9.992], [-1.463, 2.854, 10.376], [-4.535, 6.673, 10.426], [-4.044, -0.28, 10.469], [-11.287, 6.502, 10.516], [-7.526, 0.772, 10.539], [-5.81, 2.679, 10.585], [-9.554, 3.713, 10.67], [-3.795, 4.12, 10.819], [-7.701, 6.966, 11.128], [-9.65, 1.413, 11.337], [-6.022, 4.97, 11.337], [-3.476, 1.816, 11.38], [-2.193, 7.6, 11.36], [-7.596, -1.409, 11.36], [-1.895, -0.286, 11.465], [-7.682, 3.079, 12.429], [-5.68, 0.607, 12.416], [-9.679, 5.586, 12.484], [-5.666, 8.168, 12.49], [-9.742, -2.047, 12.565], [-1.958, 3.585, 12.661], [-3.803, 5.909, 12.663], [-4.826, 3.279, 13.248], [-10.575, 2.895, 13.306], [-8.555, 0.426, 13.406], [-6.814, 5.758, 13.519], [-6.664, -1.95, 13.564], [-2.875, 8.605, 13.602], [-2.835, 0.899, 13.632], [-6.612, 1.94, 14.189], [-8.573, 4.332, 14.214], [-4.674, -0.452, 14.258], [-10.488, 6.751, 14.294], [-0.805, 2.501, 14.337], [-4.666, 7.185, 14.337], [-2.694, 4.875, 14.347], [-6.882, 3.674, 14.574], [-4.948, 1.291, 14.589], [-8.843, 6.046, 14.646], [-8.766, -1.516, 14.674], [-1.025, 4.232, 14.687], [-4.966, 8.883, 14.67], [-2.979, 6.573, 14.714], [-8.64, 2.348, 15.498], [-6.707, -0.014, 15.53], [-10.577, 4.735, 15.545], [-4.794, 5.206, 15.541], [-2.851, 2.86, 15.563], [-6.709, 7.585, 15.57], [-0.925, 0.498, 15.596], [-3.826, 7.832, 16.469], [-3.838, 0.237, 16.414], [-7.676, -2.635, 16.442], [-5.756, 2.6, 16.372], [-9.581, -0.232, 16.442], [-7.674, 4.962, 16.396], [-1.888, 5.463, 16.457], [-5.894, 6.304, 17.324], [-5.893, -1.301, 17.321], [-2.041, 9.173, 17.338], [-7.796, 1.095, 17.304], [-2.048, 1.564, 17.34], [-9.724, 3.467, 17.308], [-3.972, 3.934, 17.314], [-1.791, -0.164, 17.683], [-3.72, 2.211, 17.666], [-7.549, -0.635, 17.67], [-5.647, 4.578, 17.659], [-9.46, 1.752, 17.67], [-7.57, 6.956, 17.671], [-1.782, 7.451, 17.682], [-5.776, 8.303, 18.551], [-5.762, 0.7, 18.542], [-9.615, -2.16, 18.562], [-7.683, 3.086, 18.548], [-1.928, 3.548, 18.565], [-9.61, 5.457, 18.554], [-3.86, 5.924, 18.562], [-2.888, 8.542, 19.451], [-2.893, 0.933, 19.452], [-6.733, -1.923, 19.443], [-4.818, 3.308, 19.444], [-8.65, 0.464, 19.438], [-6.737, 5.684, 19.445], [-10.574, 2.836, 19.444], [-4.674, 7.21, 20.334], [-4.677, -0.406, 20.328], [-10.436, 6.737, 20.332], [-6.6, 1.972, 20.327], [-0.818, 2.457, 20.333], [-8.518, 4.352, 20.33], [-2.745, 4.833, 20.333], [-4.932, 8.933, 20.681], [-4.932, 1.32, 20.681], [-8.767, -1.529, 20.687], [-6.851, 3.698, 20.686], [-1.075, 4.182, 20.687], [-8.769, 6.081, 20.685], [-3.004, 6.554, 20.685], [-6.713, 7.6, 21.569], [-6.716, -0.013, 21.572], [-0.94, 0.466, 21.564], [-8.635, 2.363, 21.574], [-2.86, 2.844, 21.567], [-10.547, 4.745, 21.571], [-4.787, 5.218, 21.57], [-3.824, 7.835, 22.461], [-3.827, 0.228, 22.452], [-7.675, -2.635, 22.464], [-5.754, 2.6, 22.461], [-9.595, -0.256, 22.468], [-7.677, 4.976, 22.46], [-1.909, 5.457, 22.466], [-5.889, 6.314, 23.338], [-5.893, -1.294, 23.341], [-2.031, 9.181, 23.34], [-7.811, 1.085, 23.352], [-2.034, 1.565, 23.343], [-9.73, 3.464, 23.352], [-3.961, 3.939, 23.345], [-1.787, -0.16, 23.676], [-3.706, 2.214, 23.693], [-7.561, -0.642, 23.7], [-5.637, 4.588, 23.693], [-9.478, 1.737, 23.707], [-7.559, 6.971, 23.696], [-1.777, 7.452, 23.687], [-5.779, 8.306, 24.565], [-5.783, 0.703, 24.588], [-9.62, -2.152, 24.597], [-7.698, 3.069, 24.608], [-1.92, 3.544, 24.608], [-9.604, 5.454, 24.586], [-3.85, 5.92, 24.58]]}}, {"contact_face": "(100)", "contact_strains_percent": [6.3, -2.3], "area_angstrom2": 115.3, "formula": "B80Si142Ti98", "electron_barrier_eV": 0.33, "hole_barrier_eV": 0.79, "interface_energy_J_per_m2": 1.11, "rough_electron_barriers_at_the_semiconductors_upper_and_lower_faces_from_the_field_in_its_middle_eV": [0.21, 0.45], "depth_of_the_deepest_atom_whose_bonding_differs_from_the_bulks_angstrom": 3.9, "k_mesh": [4, 2, 1], "largest_force_eV_per_angstrom": 0.098, "relaxation_settled": true, "thickest_mixed_layer_angstrom": 1.6, "contact_atoms": 178, "contact_atoms_over_3.6_angstrom_from_the_semiconductors": 134, "structure_from_the_learned_potential": {"lattice_angstrom": [[-1.923, 9.993, 0.0], [-11.539, 0.0, 0.0], [0.124, -3.377, 41.188]], "species": ["Ti", "Ti", "Ti", "Ti", "Ti", "Ti", "Ti", "Ti", "B", "B", "B", "B", "B", "B", "B", "B", "B", "B", "B", "B", "B", "B", "B", "B", "Ti", "Ti", "Ti", "Ti", "Ti", "Ti", "Ti", "Ti", "Ti", "Ti", "Ti", "Ti", "Ti", "Ti", "Ti", "Ti", "Si", "Si", "Si", "Si", "Si", "Si", "Si", "Si", "Si", "Si", "Si", "Si", "Si", "Si", "Si", "Si", "Ti", "Si", "Si", "Si", "Si", "Si", "Si", "Si", "Si", "Si", "Si", "Si", "Si", "Si", "Si", "Si", "Si", "Si", "Si", "Si", "Si", "Si", "Si", "Si", "Si", "Si", "Si", "Si", "Si", "Si", "Si", "Si", "Si", "Si", "Si", "Si", "Si", "Si", "Si", "Si", "Si", "Si", "Si", "Si", "Si", "Si", "Si", "Si", "Si", "Si", "Si", "Si", "Si", "Si", "Si", "Si", "Si", "Si", "Si", "Si", "Si", "Si", "Si", "Si", "Si", "Si", "Si", "Si", "Si", "Si", "Si", "Si", "Si", "Si", "Si", "Si", "Si", "Si", "Si", "Si", "Si", "Si", "Si", "Si", "Si", "Si", "Si", "Si", "Si", "Si", "Si", "Si", "Si", "Si", "Si", "Si", "Si", "Si", "Si", "Si", "Si", "Si", "Si", "Si", "Si", "Si", "Si", "Si", "Si", "Ti", "Si", "Si", "Si", "Si", "Si", "Si", "Si", "Si", "Si", "Si", "Si", "Si", "Si", "Si", "Si", "Si", "Si", "Si", "Ti", "Ti", "Ti", "Ti", "Ti", "Ti", "Ti", "Ti", "Ti", "Ti", "Ti", "Ti", "Ti", "Ti", "Ti", "Ti", "B", "B", "B", "B", "B", "B", "B", "B", "B", "B", "B", "B", "B", "B", "B", "B", "Ti", "Ti", "Ti", "Ti", "Ti", "Ti", "Ti", "Ti", "Ti", "Ti", "Ti", "Ti", "Ti", "Ti", "Ti", "Ti", "B", "B", "B", "B", "B", "B", "B", "B", "B", "B", "B", "B", "B", "B", "B", "B", "Ti", "Ti", "Ti", "Ti", "Ti", "Ti", "Ti", "Ti", "Ti", "Ti", "Ti", "Ti", "Ti", "Ti", "Ti", "Ti", "B", "B", "B", "B", "B", "B", "B", "B", "B", "B", "B", "B", "B", "B", "B", "B", "Ti", "Ti", "Ti", "Ti", "Ti", "Ti", "Ti", "Ti", "Ti", "Ti", "Ti", "Ti", "Ti", "Ti", "Ti", "Ti", "B", "B", "B", "B", "B", "B", "B", "B", "B", "B", "B", "B", "B", "B", "B", "B", "Ti", "Ti", "Ti", "Ti", "Ti", "Ti", "Ti", "Ti"], "cartesian_positions_angstrom": [[-8.709, 6.637, -15.494], [-10.611, 1.641, -15.484], [-4.831, 9.146, -15.484], [-10.631, 9.121, -15.475], [-4.855, 1.664, -15.465], [-6.752, 4.128, -15.459], [-1.022, 4.162, -15.434], [-2.914, 6.63, -15.408], [-6.856, 7.834, -14.655], [-6.839, 0.36, -14.658], [-8.765, 2.831, -14.611], [-1.119, 0.361, -14.537], [-10.735, 5.334, -14.525], [-12.631, 7.853, -14.509], [-4.946, 5.346, -14.502], [-3.063, 2.868, -14.49], [-8.569, 8.594, -14.303], [-8.558, 1.086, -14.27], [-6.668, 6.085, -14.205], [-10.507, 3.566, -14.184], [-2.843, 1.09, -14.15], [-2.828, 8.595, -14.145], [-12.436, 6.087, -14.114], [-4.769, 3.595, -14.106], [-8.677, 4.794, -13.503], [-6.716, 9.769, -13.5], [-1.037, 2.349, -13.442], [-4.837, 7.34, -13.406], [-12.586, 9.865, -13.338], [-6.754, 2.262, -13.277], [-10.623, 7.27, -13.221], [-2.939, 4.803, -13.136], [-9.636, 9.732, -12.648], [-7.791, 7.32, -12.614], [-9.51, 2.189, -12.515], [-3.951, 2.228, -12.387], [-3.878, 9.78, -12.387], [-11.547, 4.671, -12.367], [-1.906, 7.376, -12.355], [-5.829, 4.874, -12.351], [-5.883, 8.375, -11.299], [-7.851, 3.736, -11.312], [-11.609, 1.66, -11.265], [-5.728, 0.492, -11.289], [-9.427, 5.857, -11.252], [-11.484, 8.951, -11.191], [-4.146, 6.51, -10.94], [-1.987, 3.087, -10.914], [-1.969, 5.435, -10.748], [-11.536, 6.69, -10.561], [-7.828, 1.242, -10.566], [-5.79, 2.901, -10.536], [-2.135, 9.451, -10.498], [-6.991, 6.404, -10.436], [-10.003, 3.614, -10.43], [-3.516, 0.507, -10.417], [-9.202, 8.219, -10.184], [-3.877, 6.617, -8.453], [-1.944, 3.312, -8.43], [-7.714, 0.14, -8.329], [-5.764, 3.298, -8.217], [-7.612, 6.665, -8.203], [-1.965, 9.899, -8.2], [-11.531, 6.662, -8.198], [-3.821, 0.061, -8.142], [-9.69, 3.34, -8.147], [-3.837, 4.435, -7.526], [-9.605, 7.815, -7.494], [-1.976, 7.695, -7.468], [-5.697, 7.791, -7.463], [-9.676, 1.083, -7.464], [-11.615, 4.434, -7.456], [-7.712, 4.419, -7.458], [-1.891, 1.148, -7.442], [-5.78, 1.114, -7.414], [-7.693, 4.442, -5.104], [-9.616, 7.773, -5.104], [-9.616, 1.11, -5.104], [-3.846, 4.442, -5.104], [-5.77, 7.773, -5.104], [-5.77, 1.11, -5.104], [-11.539, 4.442, -5.104], [-1.923, 7.773, -5.104], [-1.923, 1.11, -5.104], [-5.77, 5.552, -4.318], [-7.693, 8.883, -4.318], [-7.693, 2.221, -4.318], [-1.923, 5.552, -4.318], [-3.846, 8.883, -4.318], [-3.846, 2.221, -4.318], [-9.616, 5.552, -4.318], [-11.539, 8.883, -4.318], [-11.539, 2.221, -4.318], [-5.77, 5.552, -1.963], [-7.693, 8.883, -1.963], [-7.693, 2.221, -1.963], [-1.923, 5.552, -1.963], [-3.846, 8.883, -1.963], [-3.846, 2.221, -1.963], [-9.616, 5.552, -1.963], [-11.539, 8.883, -1.963], [-11.539, 2.221, -1.963], [-3.846, 6.662, -1.178], [-5.77, 9.993, -1.178], [-5.77, 3.331, -1.178], [-11.539, 6.662, -1.178], [-1.923, 9.993, -1.178], [-1.923, 3.331, -1.178], [-7.693, 6.662, -1.178], [-9.616, 9.993, -1.178], [-9.616, 3.331, -1.178], [-3.846, 6.662, 1.178], [-5.77, 9.993, 1.178], [-5.77, 3.331, 1.178], [-11.539, 6.662, 1.178], [-1.923, 9.993, 1.178], [-1.923, 3.331, 1.178], [-7.693, 6.662, 1.178], [-9.616, 9.993, 1.178], [-9.616, 3.331, 1.178], [-1.923, 7.773, 1.963], [-1.923, 1.11, 1.963], [-3.846, 4.442, 1.963], [-9.616, 7.773, 1.963], [-9.616, 1.11, 1.963], [-11.539, 4.442, 1.963], [-5.77, 7.773, 1.963], [-5.77, 1.11, 1.963], [-7.693, 4.442, 1.963], [-1.923, 7.773, 4.318], [-1.923, 1.11, 4.318], [-3.846, 4.442, 4.318], [-9.616, 7.773, 4.318], [-9.616, 1.11, 4.318], [-11.539, 4.442, 4.318], [-5.77, 7.773, 4.318], [-5.77, 1.11, 4.318], [-7.693, 4.442, 4.318], [-11.539, 8.883, 5.104], [-11.539, 2.221, 5.104], [-1.923, 5.552, 5.104], [-7.693, 8.883, 5.104], [-7.693, 2.221, 5.104], [-9.616, 5.552, 5.104], [-3.846, 8.883, 5.104], [-3.846, 2.221, 5.104], [-5.77, 5.552, 5.104], [-3.826, 2.274, 7.398], [-1.986, 5.551, 7.424], [-11.567, 2.265, 7.435], [-7.684, 8.877, 7.456], [-7.733, 2.132, 7.468], [-5.771, 5.608, 7.473], [-9.617, 5.456, 7.483], [-3.814, 8.927, 7.516], [-11.57, 8.831, 7.528], [-5.806, 3.309, 8.13], [-3.838, 0.058, 8.144], [-11.574, 6.527, 8.21], [-1.939, 3.386, 8.274], [-7.764, 6.677, 8.295], [-9.625, 9.896, 8.303], [-11.514, 0.103, 8.299], [-9.622, 3.215, 8.321], [-3.812, 6.721, 8.376], [-5.833, 5.384, 10.041], [-3.971, 0.842, 10.304], [-5.371, 2.729, 10.35], [-11.699, 5.585, 10.394], [-11.377, 0.826, 10.592], [-7.894, 7.103, 10.61], [-1.781, 3.801, 10.64], [-9.694, 9.67, 10.678], [-9.669, 2.655, 10.68], [-3.659, 6.769, 10.806], [-7.671, 4.122, 10.916], [-1.913, 1.547, 11.414], [-3.883, 4.461, 11.436], [-7.387, 9.36, 11.475], [-7.43, 1.838, 11.468], [-9.755, 4.963, 11.53], [-1.812, 8.779, 11.6], [-5.782, 7.377, 11.629], [-11.462, 7.469, 11.649], [-9.525, 0.612, 12.571], [-11.481, 3.23, 12.561], [-1.872, 5.88, 12.617], [-9.395, 8.16, 12.745], [-5.788, 3.344, 12.763], [-7.603, 5.816, 12.796], [-3.794, 0.746, 12.867], [-3.842, 8.337, 12.89], [-8.606, 3.266, 13.462], [-2.784, 3.246, 13.499], [-4.748, 5.798, 13.561], [-0.809, 0.681, 13.583], [-6.625, 0.71, 13.65], [-10.569, 5.798, 13.729], [-6.672, 8.272, 13.798], [-12.419, 8.203, 13.848], [-10.561, 1.966, 14.351], [-0.986, 4.469, 14.365], [-10.549, 9.466, 14.45], [-4.842, 1.992, 14.476], [-6.782, 4.467, 14.482], [-2.924, 6.958, 14.492], [-8.671, 6.95, 14.53], [-4.845, 9.474, 14.567], [-0.764, 2.698, 14.736], [-2.714, 5.197, 14.774], [-10.336, 0.232, 14.799], [-6.575, 2.703, 14.838], [-8.499, 5.181, 14.853], [-10.35, 7.725, 14.891], [-4.636, 0.239, 14.92], [-4.647, 7.698, 14.924], [-8.561, 1.438, 15.696], [-10.5, 3.898, 15.7], [-4.729, 3.932, 15.713], [-2.784, 1.447, 15.725], [-6.652, 6.393, 15.778], [-8.569, 8.922, 15.779], [-2.815, 8.914, 15.778], [-12.444, 6.375, 15.772], [-5.701, 1.436, 16.638], [-7.613, 3.908, 16.623], [-11.451, 1.422, 16.566], [-9.536, 6.397, 16.646], [-1.839, 3.906, 16.564], [-11.456, 8.919, 16.626], [-3.763, 6.397, 16.634], [-5.692, 8.919, 16.675], [-7.516, 0.219, 17.522], [-9.441, 2.702, 17.496], [-1.73, 0.229, 17.524], [-11.36, 5.194, 17.514], [-3.66, 2.717, 17.507], [-1.736, 7.709, 17.534], [-5.586, 5.204, 17.524], [-7.51, 7.71, 17.545], [-7.722, 1.966, 17.875], [-9.646, 4.451, 17.869], [-1.935, 1.979, 17.864], [-11.558, 6.962, 17.882], [-3.865, 4.46, 17.869], [-1.933, 9.478, 17.879], [-5.79, 6.96, 17.901], [-7.714, 9.471, 17.901], [-9.537, 0.767, 18.775], [-11.463, 3.254, 18.767], [-3.757, 0.778, 18.787], [-1.841, 5.754, 18.77], [-5.684, 3.264, 18.78], [-3.756, 8.267, 18.785], [-7.612, 5.758, 18.781], [-9.536, 8.264, 18.783], [-6.648, 0.772, 19.66], [-8.574, 3.262, 19.649], [-0.879, 0.77, 19.659], [-10.494, 5.759, 19.651], [-2.8, 3.265, 19.652], [-12.416, 8.263, 19.659], [-4.718, 5.762, 19.656], [-6.641, 8.267, 19.666], [-10.598, 9.464, 20.554], [-10.598, 1.967, 20.55], [-4.822, 9.468, 20.559], [-0.981, 4.463, 20.549], [-4.821, 1.971, 20.556], [-2.902, 6.964, 20.554], [-6.749, 4.464, 20.551], [-8.674, 6.963, 20.553], [-6.542, 2.712, 20.915], [-8.469, 5.206, 20.911], [-0.777, 2.71, 20.918], [-10.393, 7.707, 20.914], [-2.696, 5.208, 20.916], [-10.394, 0.214, 20.918], [-4.617, 7.71, 20.92], [-4.616, 0.218, 20.922], [-8.576, 1.415, 21.806], [-10.499, 3.911, 21.805], [-2.797, 1.42, 21.821], [-12.422, 6.41, 21.808], [-4.721, 3.913, 21.812], [-2.804, 8.913, 21.816], [-6.649, 6.41, 21.806], [-8.573, 8.912, 21.809], [-5.679, 1.418, 22.694], [-7.61, 3.906, 22.683], [-11.458, 1.416, 22.699], [-9.541, 6.404, 22.681], [-1.838, 3.913, 22.7], [-11.463, 8.909, 22.691], [-3.754, 6.414, 22.699], [-5.676, 8.919, 22.699], [-7.502, 0.219, 23.581], [-9.439, 2.704, 23.582], [-1.742, 0.217, 23.608], [-11.364, 5.2, 23.588], [-3.651, 2.712, 23.608], [-1.748, 7.704, 23.593], [-5.572, 5.21, 23.578], [-7.494, 7.718, 23.573], [-7.707, 1.964, 23.938], [-9.646, 4.456, 23.939], [-1.941, 1.974, 23.977], [-11.564, 6.957, 23.94], [-3.852, 4.466, 23.955], [-1.948, 9.466, 23.956], [-5.779, 6.971, 23.939], [-7.7, 9.471, 23.948], [-9.529, 0.768, 24.846], [-11.466, 3.26, 24.88], [-3.768, 0.774, 24.896], [-1.834, 5.757, 24.876], [-5.661, 3.249, 24.838], [-3.771, 8.276, 24.872], [-7.6, 5.76, 24.788], [-9.528, 8.26, 24.803]]}, "structure_relaxed_in_r2scan": {"lattice_angstrom": [[-1.923, 9.993, 0.0], [-11.539, 0.0, 0.0], [0.129, -3.364, 41.187]], "species": ["Ti", "Ti", "Ti", "Ti", "Ti", "Ti", "Ti", "Ti", "B", "B", "B", "B", "B", "B", "B", "B", "B", "B", "B", "B", "B", "B", "B", "B", "Ti", "Ti", "Ti", "Ti", "Ti", "Ti", "Ti", "Ti", "Ti", "Ti", "Ti", "Ti", "Ti", "Ti", "Ti", "Ti", "Si", "Si", "Si", "Si", "Si", "Si", "Si", "Si", "Si", "Si", "Si", "Si", "Si", "Si", "Si", "Si", "Ti", "Si", "Si", "Si", "Si", "Si", "Si", "Si", "Si", "Si", "Si", "Si", "Si", "Si", "Si", "Si", "Si", "Si", "Si", "Si", "Si", "Si", "Si", "Si", "Si", "Si", "Si", "Si", "Si", "Si", "Si", "Si", "Si", "Si", "Si", "Si", "Si", "Si", "Si", "Si", "Si", "Si", "Si", "Si", "Si", "Si", "Si", "Si", "Si", "Si", "Si", "Si", "Si", "Si", "Si", "Si", "Si", "Si", "Si", "Si", "Si", "Si", "Si", "Si", "Si", "Si", "Si", "Si", "Si", "Si", "Si", "Si", "Si", "Si", "Si", "Si", "Si", "Si", "Si", "Si", "Si", "Si", "Si", "Si", "Si", "Si", "Si", "Si", "Si", "Si", "Si", "Si", "Si", "Si", "Si", "Si", "Si", "Si", "Si", "Si", "Si", "Si", "Si", "Si", "Si", "Si", "Si", "Si", "Si", "Ti", "Si", "Si", "Si", "Si", "Si", "Si", "Si", "Si", "Si", "Si", "Si", "Si", "Si", "Si", "Si", "Si", "Si", "Si", "Ti", "Ti", "Ti", "Ti", "Ti", "Ti", "Ti", "Ti", "Ti", "Ti", "Ti", "Ti", "Ti", "Ti", "Ti", "Ti", "B", "B", "B", "B", "B", "B", "B", "B", "B", "B", "B", "B", "B", "B", "B", "B", "Ti", "Ti", "Ti", "Ti", "Ti", "Ti", "Ti", "Ti", "Ti", "Ti", "Ti", "Ti", "Ti", "Ti", "Ti", "Ti", "B", "B", "B", "B", "B", "B", "B", "B", "B", "B", "B", "B", "B", "B", "B", "B", "Ti", "Ti", "Ti", "Ti", "Ti", "Ti", "Ti", "Ti", "Ti", "Ti", "Ti", "Ti", "Ti", "Ti", "Ti", "Ti", "B", "B", "B", "B", "B", "B", "B", "B", "B", "B", "B", "B", "B", "B", "B", "B", "Ti", "Ti", "Ti", "Ti", "Ti", "Ti", "Ti", "Ti", "Ti", "Ti", "Ti", "Ti", "Ti", "Ti", "Ti", "Ti", "B", "B", "B", "B", "B", "B", "B", "B", "B", "B", "B", "B", "B", "B", "B", "B", "Ti", "Ti", "Ti", "Ti", "Ti", "Ti", "Ti", "Ti"], "cartesian_positions_angstrom": [[-8.702, 6.615, -15.494], [-10.618, 1.625, -15.494], [-4.844, 9.129, -15.486], [-10.637, 9.116, -15.489], [-4.858, 1.646, -15.472], [-6.772, 4.119, -15.462], [-1.024, 4.149, -15.438], [-2.924, 6.614, -15.41], [-6.862, 7.814, -14.642], [-6.847, 0.342, -14.66], [-8.778, 2.816, -14.606], [-1.13, 0.351, -14.558], [-10.74, 5.322, -14.518], [-12.649, 7.84, -14.519], [-4.957, 5.332, -14.511], [-3.077, 2.86, -14.519], [-8.596, 8.579, -14.298], [-8.582, 1.065, -14.266], [-6.683, 6.073, -14.192], [-10.527, 3.554, -14.176], [-2.861, 1.088, -14.178], [-2.846, 8.589, -14.154], [-12.468, 6.072, -14.109], [-4.774, 3.589, -14.118], [-8.683, 4.777, -13.47], [-6.716, 9.746, -13.471], [-1.051, 2.338, -13.464], [-4.848, 7.326, -13.392], [-12.586, 9.862, -13.37], [-6.753, 2.247, -13.294], [-10.635, 7.265, -13.218], [-2.947, 4.785, -13.104], [-9.635, 9.714, -12.648], [-7.816, 7.347, -12.589], [-9.491, 2.152, -12.489], [-3.98, 2.216, -12.403], [-3.892, 9.808, -12.413], [-11.57, 4.669, -12.364], [-1.922, 7.384, -12.365], [-5.84, 4.858, -12.355], [-5.832, 8.347, -11.276], [-7.819, 3.717, -11.308], [-11.622, 1.64, -11.306], [-5.738, 0.473, -11.284], [-9.448, 5.871, -11.242], [-11.501, 8.965, -11.201], [-4.144, 6.457, -10.945], [-1.997, 3.074, -10.979], [-1.955, 5.413, -10.626], [-11.563, 6.69, -10.612], [-7.832, 1.211, -10.545], [-5.75, 2.876, -10.525], [-2.176, 9.448, -10.48], [-6.966, 6.441, -10.436], [-9.964, 3.648, -10.445], [-3.532, 0.51, -10.42], [-9.284, 8.139, -10.102], [-3.85, 6.624, -8.478], [-1.944, 3.335, -8.482], [-7.723, 0.165, -8.322], [-5.759, 3.301, -8.216], [-7.597, 6.663, -8.186], [-1.968, 9.916, -8.198], [-11.509, 6.689, -8.237], [-3.824, 0.059, -8.149], [-9.687, 3.365, -8.153], [-3.829, 4.445, -7.53], [-9.588, 7.829, -7.475], [-1.954, 7.711, -7.468], [-5.679, 7.788, -7.462], [-9.68, 1.106, -7.457], [-11.611, 4.458, -7.468], [-7.703, 4.422, -7.454], [-1.899, 1.169, -7.443], [-5.779, 1.116, -7.41], [-7.693, 4.442, -5.104], [-9.616, 7.773, -5.104], [-9.616, 1.11, -5.104], [-3.846, 4.442, -5.104], [-5.77, 7.773, -5.104], [-5.77, 1.11, -5.104], [-11.539, 4.442, -5.104], [-1.923, 7.773, -5.104], [-1.923, 1.11, -5.104], [-5.77, 5.552, -4.318], [-7.693, 8.883, -4.318], [-7.693, 2.221, -4.318], [-1.923, 5.552, -4.318], [-3.846, 8.883, -4.318], [-3.846, 2.221, -4.318], [-9.616, 5.552, -4.318], [-11.539, 8.883, -4.318], [-11.539, 2.221, -4.318], [-5.77, 5.552, -1.963], [-7.693, 8.883, -1.963], [-7.693, 2.221, -1.963], [-1.923, 5.552, -1.963], [-3.846, 8.883, -1.963], [-3.846, 2.221, -1.963], [-9.616, 5.552, -1.963], [-11.539, 8.883, -1.963], [-11.539, 2.221, -1.963], [-3.846, 6.662, -1.178], [-5.77, 9.993, -1.178], [-5.77, 3.331, -1.178], [-11.539, 6.662, -1.178], [-1.923, 9.993, -1.178], [-1.923, 3.331, -1.178], [-7.693, 6.662, -1.178], [-9.616, 9.993, -1.178], [-9.616, 3.331, -1.178], [-3.846, 6.662, 1.178], [-5.77, 9.993, 1.178], [-5.77, 3.331, 1.178], [-11.539, 6.662, 1.178], [-1.923, 9.993, 1.178], [-1.923, 3.331, 1.178], [-7.693, 6.662, 1.178], [-9.616, 9.993, 1.178], [-9.616, 3.331, 1.178], [-1.923, 7.773, 1.963], [-1.923, 1.11, 1.963], [-3.846, 4.442, 1.963], [-9.616, 7.773, 1.963], [-9.616, 1.11, 1.963], [-11.539, 4.442, 1.963], [-5.77, 7.773, 1.963], [-5.77, 1.11, 1.963], [-7.693, 4.442, 1.963], [-1.923, 7.773, 4.318], [-1.923, 1.11, 4.318], [-3.846, 4.442, 4.318], [-9.616, 7.773, 4.318], [-9.616, 1.11, 4.318], [-11.539, 4.442, 4.318], [-5.77, 7.773, 4.318], [-5.77, 1.11, 4.318], [-7.693, 4.442, 4.318], [-11.539, 8.883, 5.104], [-11.539, 2.221, 5.104], [-1.923, 5.552, 5.104], [-7.693, 8.883, 5.104], [-7.693, 2.221, 5.104], [-9.616, 5.552, 5.104], [-3.846, 8.883, 5.104], [-3.846, 2.221, 5.104], [-5.77, 5.552, 5.104], [-3.828, 2.261, 7.407], [-1.972, 5.537, 7.424], [-11.558, 2.257, 7.421], [-7.688, 8.858, 7.455], [-7.715, 2.14, 7.468], [-5.733, 5.613, 7.454], [-9.6, 5.449, 7.488], [-3.804, 8.908, 7.512], [-11.554, 8.822, 7.527], [-5.791, 3.315, 8.145], [-3.836, 0.028, 8.135], [-11.559, 6.515, 8.227], [-1.93, 3.371, 8.283], [-7.741, 6.659, 8.295], [-9.62, 9.903, 8.303], [-11.506, 0.099, 8.28], [-9.616, 3.207, 8.323], [-3.783, 6.708, 8.388], [-5.793, 5.391, 10.033], [-3.956, 0.828, 10.284], [-5.343, 2.731, 10.362], [-11.692, 5.586, 10.442], [-11.374, 0.84, 10.556], [-7.892, 7.112, 10.606], [-1.777, 3.783, 10.65], [-9.73, 9.71, 10.663], [-9.639, 2.644, 10.691], [-3.669, 6.77, 10.819], [-7.64, 4.129, 10.899], [-1.914, 1.507, 11.434], [-3.872, 4.451, 11.446], [-7.432, 9.382, 11.476], [-7.408, 1.846, 11.487], [-9.729, 4.95, 11.525], [-1.821, 8.818, 11.615], [-5.785, 7.393, 11.623], [-11.468, 7.535, 11.638], [-9.515, 0.614, 12.588], [-11.478, 3.212, 12.606], [-1.866, 5.879, 12.644], [-9.389, 8.154, 12.743], [-5.772, 3.332, 12.774], [-7.615, 5.824, 12.804], [-3.831, 0.75, 12.86], [-3.857, 8.358, 12.88], [-8.616, 3.252, 13.455], [-2.768, 3.246, 13.509], [-4.732, 5.8, 13.551], [-0.812, 0.681, 13.621], [-6.627, 0.699, 13.668], [-10.603, 5.817, 13.691], [-6.686, 8.283, 13.787], [-12.424, 8.217, 13.853], [-10.548, 1.965, 14.382], [-0.975, 4.465, 14.384], [-10.546, 9.463, 14.468], [-4.835, 1.996, 14.484], [-6.776, 4.465, 14.478], [-2.917, 6.966, 14.492], [-8.676, 6.943, 14.53], [-4.843, 9.486, 14.559], [-0.772, 2.701, 14.769], [-2.722, 5.204, 14.788], [-10.33, 0.236, 14.822], [-6.576, 2.71, 14.85], [-8.512, 5.181, 14.859], [-10.363, 7.722, 14.895], [-4.643, 0.243, 14.931], [-4.653, 7.704, 14.917], [-8.555, 1.44, 15.724], [-10.497, 3.904, 15.71], [-4.731, 3.934, 15.722], [-2.793, 1.445, 15.745], [-6.659, 6.399, 15.781], [-8.577, 8.923, 15.79], [-2.814, 8.916, 15.787], [-12.444, 6.392, 15.77], [-5.692, 1.44, 16.642], [-7.617, 3.912, 16.621], [-11.45, 1.422, 16.59], [-9.53, 6.401, 16.646], [-1.841, 3.907, 16.571], [-11.45, 8.927, 16.643], [-3.768, 6.401, 16.631], [-5.691, 8.918, 16.674], [-7.517, 0.225, 17.527], [-9.446, 2.708, 17.503], [-1.741, 0.228, 17.528], [-11.363, 5.201, 17.511], [-3.671, 2.72, 17.509], [-1.74, 7.711, 17.533], [-5.595, 5.208, 17.522], [-7.517, 7.712, 17.542], [-7.713, 1.972, 17.888], [-9.644, 4.456, 17.878], [-1.928, 1.981, 17.877], [-11.557, 6.963, 17.889], [-3.861, 4.464, 17.877], [-1.928, 9.477, 17.89], [-5.788, 6.962, 17.903], [-7.707, 9.474, 17.908], [-9.537, 0.767, 18.784], [-11.462, 3.255, 18.774], [-3.757, 0.775, 18.79], [-1.845, 5.757, 18.775], [-5.685, 3.263, 18.783], [-3.763, 8.269, 18.786], [-7.617, 5.761, 18.785], [-9.537, 8.265, 18.789], [-6.657, 0.772, 19.664], [-8.579, 3.26, 19.649], [-0.882, 0.771, 19.661], [-10.5, 5.757, 19.65], [-2.806, 3.267, 19.652], [-12.419, 8.263, 19.659], [-4.723, 5.758, 19.657], [-6.651, 8.265, 19.668], [-10.596, 9.464, 20.553], [-10.597, 1.968, 20.551], [-4.82, 9.468, 20.554], [-0.978, 4.464, 20.545], [-4.819, 1.97, 20.553], [-2.9, 6.965, 20.549], [-6.746, 4.465, 20.549], [-8.672, 6.963, 20.549], [-6.551, 2.714, 20.921], [-8.478, 5.208, 20.917], [-0.786, 2.714, 20.924], [-10.403, 7.709, 20.919], [-2.706, 5.209, 20.92], [-10.404, 0.216, 20.926], [-4.627, 7.711, 20.924], [-4.625, 0.219, 20.925], [-8.575, 1.419, 21.812], [-10.497, 3.911, 21.811], [-2.801, 1.421, 21.829], [-12.424, 6.411, 21.811], [-4.722, 3.916, 21.817], [-2.806, 8.914, 21.823], [-6.643, 6.409, 21.811], [-8.571, 8.912, 21.813], [-5.68, 1.42, 22.69], [-7.616, 3.908, 22.681], [-11.461, 1.422, 22.696], [-9.544, 6.404, 22.675], [-1.839, 3.919, 22.695], [-11.461, 8.912, 22.687], [-3.76, 6.415, 22.69], [-5.685, 8.92, 22.69], [-7.514, 0.218, 23.579], [-9.449, 2.703, 23.581], [-1.748, 0.22, 23.603], [-11.373, 5.199, 23.58], [-3.66, 2.714, 23.604], [-1.76, 7.705, 23.582], [-5.583, 5.208, 23.577], [-7.504, 7.715, 23.568], [-7.703, 1.961, 23.946], [-9.643, 4.455, 23.944], [-1.941, 1.974, 23.975], [-11.558, 6.958, 23.939], [-3.849, 4.467, 23.96], [-1.946, 9.467, 23.958], [-5.781, 6.967, 23.942], [-7.702, 9.466, 23.946], [-9.538, 0.764, 24.854], [-11.475, 3.265, 24.884], [-3.775, 0.778, 24.883], [-1.834, 5.754, 24.866], [-5.665, 3.247, 24.846], [-3.784, 8.278, 24.857], [-7.614, 5.759, 24.788], [-9.533, 8.26, 24.8]]}}], "notes_on_the_results": {"notes": ["in 1 of its 2 cells the two crystals have mixed, so the interface isn't abrupt: the barrier there is that of the mixed layer found, and not of the contact's own crystal and face, and the interface energy includes the heat of that reaction, as far as this thin cell and short search let it go", "the search could add or remove atoms at the chemical potentials given, as if from a reservoir, and the interface energy includes what that gained; had the two crystals been their only source, with pure elements left over, the same cells would give 2.24 J/m², or less if those elements reacted in turn"]}, "run_times": ["structure search with the learned potential PET-MAD, 2 runs (281 to 320 atoms): 1,314 to 1,548 s each on 16 vCPUs (AMD EPYC).", "r²SCAN relaxation in our DFT code (281 atoms): 392 s on 16 vCPUs (AMD EPYC).", "r²SCAN single point in our DFT code (281 atoms): 1,188 s on 60 vCPUs (AMD EPYC).", "r²SCAN relaxation in our DFT code (320 atoms): 162 s on 60 vCPUs (Intel Xeon).", "r²SCAN single point in our DFT code (320 atoms): 225 s on 60 vCPUs (Intel Xeon)."]}